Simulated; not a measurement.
{"material": "amorphous TiO₂", "defect": "O vacancy", "method": "These results are calculated by density functional theory, in the hybrid HSE06 unless a key names another functional. The film is modelled by 6 periodic cells, with no surface, which were chosen from 8 for a low energy and a wide gap. First the learned potential PET-MAD-S 1.6 quenched them from the melt at about 50 K/ps, with springs to keep hot anions from pairing. r²SCAN then aged each by keeping whichever of over 100 local disturbances lowered it, and r²SCAN+rVV10 relaxed it to zero stress. Plain r²SCAN then relaxed its atoms once more. Each site is a random O atom of a cell. The film only relaxes about the defect, and isn't melted or annealed with it. The search can move the defect by a bond or more, and to another place at each charge. Our plane-wave PAW DFT code relaxed each charge at fixed volume and spin, first in r²SCAN (500 eV) from distorted starts and from the neighbouring charges' structures, and then in HSE06 (450 eV) from the best of those, at Γ. Spin–orbit coupling and zero-point motion are left out. Charged cells have Kumagai and Oba's correction, and vertical levels that of Gake et al., both in our own code, with the film's dielectric constants from perturbation theory in r²SCAN, at Γ in one to three of its cells.", "known_error": "In our tests, mostly on vacancies, H and main-group guests in oxides and nitrides, a site's thermodynamic level in HSE06 moved by 0.05 eV in VASP at the same structures (root mean square), by 0.2 in a cell four times as large, and by 0.2 with 60% more starts, which moved a mean of six sites by 0.1. Most hardly moved, and a few by 1 eV or more. Those starts moved HSE06's vertical levels by 0.4 eV, and formation energies in both HSE06 and r²SCAN by 0.2, apart from two sites in Si₃N₄. Where we compared them, HSE06's gaps of such cells lay from about 1.5 eV under measured ones (SiO₂ and AlN) to about 1 over (Nb₂O₅), so whether a level near an edge is in a real film's gap isn't settled.", "check_against_measurements": "In HSE06, eleven vertical levels in amorphous oxides were 0.9 eV from measured absorption, photoemission and detrapping energies (root mean square), which misses our bar of 0.6, though an absorption also has the attraction that these leave out. The error in a change was 1.2 eV, against 2.1 for predicting none. HSE06's thermodynamic levels in two silicate glasses failed against redox potentials in melts: under 80% of pairs were in order, and changes were worse than predicting none. A melt compensates each charge and these cells don't, and the errors follow the defect's charge, by about 1 eV for each unit.", "warnings": [], "definitions": "A level is the Fermi level at which two relaxed charges are equal in energy, whatever barrier lies between them. A vertical level keeps the atoms of its first charge, and has no attraction between electron and hole. Each method's edges are its own highest filled and lowest empty levels of the same cell with nothing added. They can be tail states, and they and the film's own traps can lie on the miscoordinated atoms that a fast quench leaves. U is the level at which a charge gains an electron less that at which it loses one. It is given only at sites where every carrier is on or beside the defect, so its mean needn't be the difference of the mean levels. A carrier counts as spread if under about half of it lies in a sphere of 15 atoms' volume. So small a cell can't hold a shallow, hydrogen-like state. A state with no unpaired electron is spin-restricted. Each method has its own state of each charge, which is the lowest that it found, except that one with a spread carrier has to be 0.7 eV lower to count, and one with a carrier trapped elsewhere 0.5 eV. Charges that weren't tried can be lower, as the film itself can trap further carriers. A bond is any contact within 0.45 Å of the covalent radii's sum that no third atom bridges at over 80°. Formation energies have the Fermi level at the method's own valence edge, and exchange atoms with O₂ molecules. They leave out what the glass itself gained, where undoing the defect shows a gain. That as first relaxed is of the vacancy where it was made, with no search. An atom's spin or share is that in its Voronoi cell.", "charges_tried": ["+2", "+1", "0", "−1", "−2"], "site": "10 of 12", "place_angstrom": [1.62, 10.93, 4.31], "bonds_of_the_O_that_was_there_in_r2scan": "Ti at 1.88, Ti at 2.10, Ti at 2.25, Ti at 2.38 Å", "the_host_cells_atoms_by_number_of_bonds_in_r2scan": {"O": {"2": 16, "3": 46, "4": 10}, "Ti": {"4": 2, "5": 7, "6": 22, "7": 5}}, "structure_before_relaxing_made_from_the_r2scan_host": {"lattice_angstrom": [[10.589, 0.21, 0.247], [0.209, 10.843, 0.093], [0.248, 0.098, 10.787]], "positions_angstrom": {"O1": [4.36, 4.48, 0.69], "O2": [4.4, 3.55, 3.91], "O3": [6.6, 5.68, 9.8], "O4": [8.26, 1.69, 6.59], "O5": [0.23, 1.23, 9.55], "O6": [7.53, 3.65, 0.26], "O7": [5.27, 7.75, 9.95], "O8": [6.3, 8.4, 4.4], "O9": [2.71, 1.0, 9.96], "O10": [9.65, 1.86, 1.42], "O11": [5.15, 6.38, 3.42], "O12": [9.17, 4.1, 5.79], "O13": [9.73, 1.47, 4.36], "O14": [2.16, 7.64, 7.29], "O15": [6.7, 1.44, 4.33], "O16": [5.92, 8.26, 1.43], "O17": [1.65, 4.91, 0.65], "O18": [1.21, 3.0, 5.16], "O19": [9.97, 8.36, 7.82], "O20": [5.02, 11.01, 8.32], "O21": [1.53, 2.36, 2.55], "O22": [9.52, 4.67, 0.93], "O23": [6.15, 6.33, 6.13], "O24": [5.36, 10.74, 5.59], "O25": [3.48, 8.51, 4.7], "O26": [8.58, 3.46, 3.26], "O27": [1.55, 10.95, 1.4], "O28": [8.72, 2.81, 9.04], "O29": [8.7, 8.13, 2.75], "O30": [2.65, 4.91, 3.05], "O31": [4.94, 8.17, 7.07], "O32": [1.84, 6.01, 9.26], "O33": [10.25, 10.26, 3.14], "O34": [4.23, 5.68, 8.46], "O35": [10.91, 2.48, 7.53], "O36": [5.1, 2.55, 6.89], "O37": [10.17, 9.68, 0.49], "O38": [9.34, 7.13, 9.93], "O39": [0.26, 6.91, 0.8], "O40": [6.67, 3.71, 5.25], "O41": [6.74, 1.2, 0.63], "O42": [2.88, 9.31, 10.65], "O43": [2.73, 1.71, 7.47], "O44": [11.11, 8.79, 5.41], "O45": [5.82, 2.89, 9.52], "O46": [7.45, 5.16, 7.65], "O47": [3.3, 1.69, 4.91], "O48": [8.9, 10.67, 8.82], "O49": [8.42, 9.99, 5.31], "O50": [7.3, 6.3, 1.31], "O51": [4.2, 1.84, 1.37], "O52": [4.95, 10.31, 0.23], "O53": [2.67, 10.22, 6.71], "O54": [0.58, 3.67, 9.79], "O55": [10.02, 5.3, 8.28], "O56": [1.89, 4.13, 7.5], "O57": [6.98, 10.3, 2.7], "O58": [10.8, 6.26, 3.55], "O59": [3.26, 3.32, 9.47], "O60": [7.68, 5.84, 3.73], "O61": [0.97, 5.72, 5.89], "O62": [1.43, 8.18, 2.59], "O63": [10.82, 11.07, 6.74], "O64": [6.15, 3.85, 2.23], "O65": [8.93, 6.74, 6.02], "O66": [0.88, 9.55, 8.85], "O67": [3.35, 6.85, 1.35], "O68": [7.35, 7.69, 8.48], "O69": [3.64, 5.91, 5.79], "O70": [7.95, 9.17, 10.67], "O71": [3.68, 9.83, 2.31], "Ti72": [6.67, 10.25, 0.93], "Ti73": [4.72, 7.19, 5.14], "Ti74": [4.5, 4.93, 2.55], "Ti75": [3.33, 4.97, 10.17], "Ti76": [9.33, 1.34, 7.91], "Ti77": [10.54, 7.0, 5.12], "Ti78": [0.19, 1.1, 2.45], "Ti79": [3.29, 0.39, 0.86], "Ti80": [7.06, 7.41, 10.6], "Ti81": [7.59, 5.26, 5.56], "Ti82": [10.26, 8.7, 2.05], "Ti83": [9.67, 3.01, 10.75], "Ti84": [5.87, 6.61, 8.03], "Ti85": [2.47, 3.14, 3.86], "Ti86": [4.48, 9.92, 6.96], "Ti87": [1.69, 1.22, 5.97], "Ti88": [2.62, 5.83, 7.33], "Ti89": [1.63, 6.22, 1.99], "Ti90": [8.24, 2.57, 4.84], "Ti91": [4.11, 8.37, 0.59], "Ti92": [1.15, 9.03, 7.07], "Ti93": [7.24, 4.03, 9.18], "Ti94": [2.43, 9.41, 3.56], "Ti95": [5.74, 2.72, 0.76], "Ti96": [8.95, 6.79, 8.0], "Ti97": [1.48, 10.5, 10.35], "Ti98": [6.82, 10.24, 4.49], "Ti99": [10.8, 4.31, 6.84], "Ti100": [9.6, 9.2, 9.55], "Ti101": [10.9, 5.87, 10.48], "Ti102": [1.59, 2.42, 8.87], "Ti103": [5.2, 2.29, 5.07], "Ti104": [4.44, 1.93, 8.4], "Ti105": [7.01, 7.44, 2.92], "Ti106": [10.11, 10.49, 5.02], "Ti107": [7.96, 4.62, 2.05]}}, "gap_in_hse06_ev": 4.23, "gap_in_r2scan_ev": 2.96, "levels": [{"charges": "+2/+1", "above_valence_edge_in_hse06_ev": 3.66, "below_conduction_edge_in_hse06_ev": 0.57, "above_valence_edge_in_r2scan_ev": 2.77}, {"charges": "+1/0", "above_valence_edge_in_hse06_ev": 3.67, "below_conduction_edge_in_hse06_ev": 0.56, "above_valence_edge_in_r2scan_ev": 2.95, "notes_on_hse06": ["Here a carrier lies mainly on the film's atoms beyond the defect's first neighbours at charge 0, in a trap that the film has anyway or that the defect made, or the defect has moved."]}, {"charges": "0/−1", "above_valence_edge_in_hse06_ev": 3.83, "below_conduction_edge_in_hse06_ev": 0.4, "above_valence_edge_in_r2scan_ev": 3.09, "notes_on_hse06": ["Here a carrier lies mainly on the film's atoms beyond the defect's first neighbours at charge 0 and −1, in a trap that the film has anyway or that the defect made, or the defect has moved."]}, {"charges": "−1/−2", "above_valence_edge_in_hse06_ev": 3.72, "below_conduction_edge_in_hse06_ev": 0.52, "above_valence_edge_in_r2scan_ev": 3.1, "notes_on_hse06": ["Here a carrier lies mainly on the film's atoms beyond the defect's first neighbours at charge −1 and −2, in a trap that the film has anyway or that the defect made, or the defect has moved."]}, {"charges": "0/−2", "above_valence_edge_in_hse06_ev": 3.77, "below_conduction_edge_in_hse06_ev": 0.46, "above_valence_edge_in_r2scan_ev": 3.1, "notes_on_hse06": ["Here a carrier lies mainly on the film's atoms beyond the defect's first neighbours at charge 0 and −2, in a trap that the film has anyway or that the defect made, or the defect has moved."]}], "vertical_levels": [{"from_charge": "+1", "to_charge": "+2", "above_valence_edge_in_hse06_ev": 2.67, "below_conduction_edge_in_hse06_ev": 1.56}], "neutral_formation_energy_as_first_relaxed_in_hse06_ev": 5.09, "neutral_formation_energy_as_first_relaxed_in_r2scan_ev": 4.95, "gained_by_the_glass_itself_in_hse06_ev": 0.08, "states_in_hse06": [{"charge": "+2", "unpaired_electrons": 0, "lowest_of_the_charges_tried_at_fermi_levels": "below 3.66 eV", "formation_energy_in_hse06_ev": -4.13, "formation_energy_in_r2scan_ev": -2.34, "correction_included_in_hse06_ev": -0.07, "O_atoms_that_moved_over_1.2_angstrom_and_may_have_moved_the_defect": 1, "unpaired_electrons_tried_in_either_method": [0], "starts": {"HSE06": 1, "r²SCAN": 7}, "largest_force_ev_per_angstrom": 0.022, "relaxed_positions_of_atoms_that_moved_over_0.15_angstrom": {"O2": [3.98, 3.36, 3.91], "O7": [5.36, 7.87, 9.73], "O11": [5.18, 6.22, 3.38], "O14": [1.54, 7.16, 6.72], "O15": [6.6, 1.48, 4.48], "O16": [5.88, 8.16, 1.32], "O18": [1.62, 2.58, 5.3], "O19": [9.87, 8.4, 7.97], "O21": [1.13, 2.74, 2.74], "O22": [9.55, 4.56, 1.04], "O24": [5.09, 10.56, 5.49], "O25": [3.42, 8.31, 4.56], "O27": [1.57, 11.21, 1.45], "O29": [8.56, 8.25, 2.59], "O30": [2.67, 5.26, 2.95], "O36": [4.96, 2.54, 6.79], "O38": [9.33, 6.72, 9.89], "O40": [6.67, 3.86, 5.22], "O42": [2.96, 9.54, 10.74], "O43": [2.68, 1.57, 7.51], "O44": [10.98, 8.87, 5.46], "O47": [1.59, 0.12, 4.42], "O48": [8.93, 10.76, 9.02], "O49": [8.25, 10.02, 5.22], "O51": [4.2, 1.87, 1.22], "O53": [2.58, 9.96, 6.84], "O55": [10.25, 5.34, 7.79], "O56": [1.98, 4.14, 7.35], "O57": [6.76, 10.4, 2.68], "O58": [10.8, 6.98, 3.52], "O61": [0.96, 4.97, 4.98], "O62": [1.67, 8.41, 2.33], "O63": [10.7, 10.93, 6.84], "O64": [6.11, 3.68, 2.32], "O65": [9.12, 6.74, 5.94], "O67": [3.29, 6.89, 0.8], "O71": [3.77, 10.19, 2.5], "Ti74": [4.52, 4.74, 2.59], "Ti77": [10.83, 6.97, 5.25], "Ti81": [7.78, 5.42, 5.52], "Ti85": [2.02, 3.7, 3.91], "Ti87": [1.51, 0.93, 6.13], "Ti89": [1.8, 6.5, 1.82], "Ti91": [4.24, 8.42, 0.32], "Ti92": [1.0, 8.87, 7.08], "Ti98": [6.61, 10.21, 4.44], "Ti99": [10.88, 4.11, 6.65], "Ti101": [11.0, 5.8, 10.59], "Ti103": [5.37, 2.68, 5.04], "Ti106": [9.95, 10.44, 5.04]}}, {"charge": "+1", "unpaired_electrons": 1, "carriers": "on or beside the defect", "lowest_of_the_charges_tried_at_fermi_levels": "above 3.66 eV and below 3.67 eV", "formation_energy_in_hse06_ev": -0.47, "formation_energy_in_r2scan_ev": 0.42, "correction_included_in_hse06_ev": -0.06, "O_atoms_that_moved_over_1.2_angstrom_and_may_have_moved_the_defect": 1, "atoms_with_most_spin": [{"atom": "Ti87", "spin": 0.79, "from_where_the_vacancy_was_made_angstrom": 2.0, "bonds": "O at 1.91, O at 1.96, O at 2.01, O at 2.05, O at 2.15, O at 2.23 Å"}], "other_minima": [{"uncorrected_energy_over_this_in_hse06_ev": -0.13, "unpaired_electrons": 1, "carriers": "some trapped elsewhere in the film"}, {"uncorrected_energy_over_this_in_hse06_ev": 0.65, "unpaired_electrons": 1}], "unpaired_electrons_tried_in_either_method": [1], "starts": {"HSE06": 3, "r²SCAN": 18}, "largest_force_ev_per_angstrom": 0.036, "relaxed_positions_of_atoms_that_moved_over_0.15_angstrom": {"O2": [3.98, 3.37, 3.92], "O7": [5.35, 7.85, 9.83], "O11": [5.19, 6.22, 3.4], "O14": [1.5, 7.15, 6.69], "O15": [6.61, 1.47, 4.5], "O18": [1.59, 2.63, 5.29], "O19": [9.85, 8.36, 8.03], "O21": [1.17, 2.72, 2.72], "O22": [9.56, 4.55, 1.08], "O24": [5.05, 10.55, 5.45], "O25": [3.42, 8.29, 4.54], "O27": [1.64, 11.16, 1.46], "O29": [8.54, 8.24, 2.6], "O30": [2.68, 5.27, 2.97], "O38": [9.3, 6.59, 9.9], "O40": [6.69, 3.86, 5.21], "O42": [2.97, 9.52, 10.65], "O44": [10.95, 8.86, 5.44], "O46": [7.6, 5.16, 7.7], "O47": [1.66, 0.09, 4.27], "O48": [8.92, 10.8, 9.04], "O49": [8.22, 10.02, 5.25], "O53": [2.58, 9.87, 6.88], "O55": [10.26, 5.33, 7.77], "O56": [1.99, 4.16, 7.36], "O57": [6.74, 10.41, 2.69], "O58": [10.8, 6.96, 3.52], "O61": [0.97, 4.98, 4.98], "O62": [1.62, 8.4, 2.32], "O63": [10.67, 10.89, 6.81], "O64": [6.11, 3.68, 2.33], "O65": [9.11, 6.74, 5.94], "O67": [3.28, 6.92, 0.89], "O70": [8.03, 9.03, 10.7], "O71": [3.82, 9.91, 2.27], "Ti74": [4.52, 4.75, 2.6], "Ti77": [10.82, 6.96, 5.27], "Ti81": [7.79, 5.42, 5.52], "Ti82": [10.25, 8.66, 2.19], "Ti85": [2.02, 3.69, 3.91], "Ti87": [1.58, 0.88, 6.06], "Ti89": [1.76, 6.48, 1.84], "Ti91": [4.2, 8.46, 0.43], "Ti92": [0.97, 8.91, 7.07], "Ti94": [2.58, 9.47, 3.47], "Ti96": [9.04, 6.64, 8.08], "Ti98": [6.59, 10.22, 4.45], "Ti99": [10.91, 4.08, 6.64], "Ti100": [9.59, 9.33, 9.64], "Ti101": [10.99, 5.79, 10.6], "Ti103": [5.39, 2.69, 5.05], "Ti106": [9.92, 10.42, 5.05]}}, {"charge": "0", "unpaired_electrons": 2, "carriers": "some trapped elsewhere in the film", "lowest_of_the_charges_tried_at_fermi_levels": "above 3.67 eV and below 3.77 eV", "formation_energy_in_hse06_ev": 3.21, "formation_energy_in_r2scan_ev": 3.37, "O_atoms_that_moved_over_1.2_angstrom_and_may_have_moved_the_defect": 1, "atoms_with_most_spin": [{"atom": "Ti104", "spin": 0.66, "from_where_the_vacancy_was_made_angstrom": 5.5, "bonds": "O at 1.87, O at 1.91, O at 1.98, O at 2.15, O at 2.22, O at 2.26 Å"}, {"atom": "Ti81", "spin": 0.43, "from_where_the_vacancy_was_made_angstrom": 6.7, "bonds": "O at 1.90, O at 1.96, O at 1.97, O at 1.97, O at 2.03, O at 2.07 Å"}, {"atom": "Ti96", "spin": 0.38, "from_where_the_vacancy_was_made_angstrom": 6.4, "bonds": "O at 1.84, O at 1.95, O at 1.95, O at 2.02, O at 2.02, O at 2.15 Å"}, {"atom": "Ti102", "spin": 0.14, "from_where_the_vacancy_was_made_angstrom": 5.2, "bonds": "O at 1.94, O at 1.94, O at 1.95, O at 1.97, O at 2.02, O at 2.15, O at 2.25 Å"}], "other_minima": [{"uncorrected_energy_over_this_in_hse06_ev": 0.32, "unpaired_electrons": 0}, {"uncorrected_energy_over_this_in_hse06_ev": 2.03, "unpaired_electrons": 0, "carriers": "on or beside the defect"}], "unpaired_electrons_tried_in_either_method": [0, 2], "starts": {"HSE06": 3, "r²SCAN": 26}, "largest_force_ev_per_angstrom": 0.043, "relaxed_positions_of_atoms_that_moved_over_0.15_angstrom": {"O2": [3.96, 3.37, 3.94], "O7": [5.35, 7.89, 9.72], "O11": [5.17, 6.22, 3.4], "O14": [1.52, 7.14, 6.7], "O15": [6.61, 1.46, 4.52], "O16": [5.87, 8.16, 1.32], "O18": [1.58, 2.59, 5.29], "O19": [9.85, 8.43, 7.92], "O21": [1.14, 2.75, 2.73], "O24": [5.08, 10.57, 5.47], "O25": [3.42, 8.31, 4.55], "O27": [1.57, 11.24, 1.42], "O29": [8.57, 8.26, 2.59], "O30": [2.66, 5.26, 2.95], "O36": [4.92, 2.55, 6.81], "O38": [9.36, 6.83, 9.87], "O42": [2.96, 9.56, 10.74], "O43": [2.62, 1.51, 7.44], "O47": [1.56, 0.14, 4.37], "O48": [8.95, 10.72, 9.02], "O49": [8.25, 10.0, 5.23], "O53": [2.53, 9.95, 6.78], "O54": [0.47, 3.74, 9.68], "O55": [10.23, 5.32, 7.8], "O56": [1.97, 4.11, 7.37], "O57": [6.75, 10.4, 2.69], "O58": [10.83, 6.96, 3.48], "O59": [3.19, 3.47, 9.5], "O61": [0.98, 4.98, 4.99], "O62": [1.66, 8.43, 2.33], "O63": [10.67, 10.92, 6.83], "O64": [6.12, 3.7, 2.32], "O65": [9.16, 6.78, 5.87], "O67": [3.26, 6.91, 0.78], "O71": [3.75, 10.2, 2.5], "Ti74": [4.52, 4.72, 2.62], "Ti75": [3.34, 5.1, 10.27], "Ti77": [10.86, 6.98, 5.23], "Ti81": [7.78, 5.39, 5.64], "Ti85": [2.02, 3.71, 3.92], "Ti87": [1.46, 0.93, 6.11], "Ti89": [1.77, 6.49, 1.81], "Ti91": [4.23, 8.43, 0.32], "Ti92": [0.97, 8.87, 7.07], "Ti96": [8.99, 6.68, 7.89], "Ti98": [6.6, 10.21, 4.46], "Ti99": [10.85, 4.1, 6.64], "Ti103": [5.34, 2.66, 5.13], "Ti104": [4.28, 1.84, 8.46], "Ti106": [9.94, 10.44, 5.02]}}, {"charge": "−1", "unpaired_electrons": 1, "carriers": "some trapped elsewhere in the film", "formation_energy_in_hse06_ev": 7.04, "formation_energy_in_r2scan_ev": 6.46, "correction_included_in_hse06_ev": 0.25, "O_atoms_that_moved_over_1.2_angstrom_and_may_have_moved_the_defect": 1, "atoms_with_most_spin": [{"atom": "Ti93", "spin": 0.79, "from_where_the_vacancy_was_made_angstrom": 7.7, "bonds": "O at 1.94, O at 1.96, O at 1.96, O at 1.97, O at 2.08 Å"}, {"atom": "Ti81", "spin": -0.72, "from_where_the_vacancy_was_made_angstrom": 6.7, "bonds": "O at 1.92, O at 1.99, O at 2.00, O at 2.01, O at 2.04, O at 2.09 Å"}, {"atom": "Ti104", "spin": 0.56, "from_where_the_vacancy_was_made_angstrom": 5.5, "bonds": "O at 1.87, O at 1.90, O at 2.00, O at 2.07, O at 2.20, O at 2.23 Å"}, {"atom": "Ti102", "spin": 0.22, "from_where_the_vacancy_was_made_angstrom": 5.2, "bonds": "O at 1.95, O at 1.95, O at 1.96, O at 1.98, O at 2.03, O at 2.15, O at 2.22 Å"}], "trapped_pairs": [{"what": "a pair of electrons", "mainly_on": [{"atom": "Ti81", "share": 0.62, "from_where_the_vacancy_was_made_angstrom": 6.7, "bonds": "O at 1.92, O at 1.99, O at 2.00, O at 2.01, O at 2.04, O at 2.09 Å"}]}], "other_minima": [{"uncorrected_energy_over_this_in_hse06_ev": 0.01, "unpaired_electrons": 3}], "unpaired_electrons_tried_in_either_method": [1, 3], "starts": {"HSE06": 2, "r²SCAN": 29}, "largest_force_ev_per_angstrom": 0.019, "relaxed_positions_of_atoms_that_moved_over_0.15_angstrom": {"O2": [3.97, 3.37, 3.98], "O7": [5.32, 7.91, 9.75], "O9": [2.8, 1.14, 9.94], "O11": [5.17, 6.23, 3.4], "O14": [1.52, 7.15, 6.71], "O15": [6.63, 1.46, 4.53], "O18": [1.58, 2.6, 5.3], "O19": [9.83, 8.47, 7.87], "O21": [1.17, 2.75, 2.74], "O24": [5.08, 10.59, 5.46], "O25": [3.42, 8.33, 4.55], "O27": [1.6, 11.24, 1.42], "O29": [8.56, 8.28, 2.58], "O30": [2.66, 5.27, 2.97], "O36": [4.95, 2.57, 6.87], "O38": [9.46, 6.9, 9.81], "O41": [6.88, 1.09, 0.57], "O42": [2.96, 9.57, 10.68], "O43": [2.65, 1.5, 7.43], "O45": [5.78, 2.77, 9.61], "O46": [7.6, 5.28, 7.68], "O47": [1.6, 0.16, 4.36], "O48": [8.97, 10.71, 9.03], "O49": [8.27, 10.0, 5.22], "O53": [2.54, 9.95, 6.79], "O54": [0.49, 3.74, 9.68], "O55": [10.23, 5.33, 7.81], "O56": [1.99, 4.11, 7.38], "O57": [6.73, 10.41, 2.71], "O58": [10.82, 6.96, 3.49], "O59": [3.22, 3.51, 9.5], "O60": [7.78, 5.85, 3.61], "O61": [0.99, 4.98, 5.01], "O62": [1.65, 8.42, 2.34], "O63": [10.69, 10.92, 6.82], "O64": [6.12, 3.73, 2.34], "O65": [9.21, 6.82, 5.92], "O67": [3.25, 6.94, 0.82], "O70": [8.02, 9.04, 10.71], "O71": [3.76, 10.09, 2.42], "Ti74": [4.56, 4.71, 2.62], "Ti75": [3.38, 5.13, 10.26], "Ti77": [10.88, 6.99, 5.24], "Ti81": [7.8, 5.41, 5.61], "Ti85": [2.05, 3.72, 3.93], "Ti87": [1.49, 0.94, 6.11], "Ti89": [1.77, 6.49, 1.83], "Ti91": [4.2, 8.47, 0.35], "Ti92": [0.98, 8.89, 7.08], "Ti95": [5.86, 2.59, 0.67], "Ti98": [6.6, 10.21, 4.47], "Ti99": [10.86, 4.1, 6.65], "Ti103": [5.36, 2.65, 5.17], "Ti104": [4.31, 1.84, 8.5], "Ti106": [9.95, 10.44, 5.01]}}, {"charge": "−2", "unpaired_electrons": 2, "carriers": "some trapped elsewhere in the film", "lowest_of_the_charges_tried_at_fermi_levels": "above 3.77 eV", "formation_energy_in_hse06_ev": 10.75, "formation_energy_in_r2scan_ev": 9.56, "correction_included_in_hse06_ev": 0.33, "O_atoms_that_moved_over_1.2_angstrom_and_may_have_moved_the_defect": 1, "atoms_with_most_spin": [{"atom": "Ti97", "spin": -0.82, "from_where_the_vacancy_was_made_angstrom": 4.7, "bonds": "O at 1.92, O at 1.93, O at 2.03, O at 2.05, O at 2.10, O at 2.25 Å"}, {"atom": "Ti93", "spin": 0.82, "from_where_the_vacancy_was_made_angstrom": 7.7, "bonds": "O at 1.92, O at 1.96, O at 1.97, O at 1.98, O at 2.08 Å"}, {"atom": "Ti81", "spin": 0.73, "from_where_the_vacancy_was_made_angstrom": 6.7, "bonds": "O at 1.93, O at 1.98, O at 2.00, O at 2.00, O at 2.04, O at 2.10 Å"}, {"atom": "Ti104", "spin": 0.48, "from_where_the_vacancy_was_made_angstrom": 5.5, "bonds": "O at 1.87, O at 1.89, O at 2.01, O at 2.06, O at 2.11, O at 2.26 Å"}], "trapped_pairs": [{"what": "a pair of electrons", "mainly_on": [{"atom": "Ti97", "share": 0.72, "from_where_the_vacancy_was_made_angstrom": 4.7, "bonds": "O at 1.92, O at 1.93, O at 2.03, O at 2.05, O at 2.10, O at 2.25 Å"}]}], "other_minima": [{"uncorrected_energy_over_this_in_hse06_ev": 0.02, "unpaired_electrons": 4}, {"uncorrected_energy_over_this_in_hse06_ev": 0.85, "unpaired_electrons": 0}], "unpaired_electrons_tried_in_either_method": [0, 2, 4], "starts": {"HSE06": 3, "r²SCAN": 32}, "largest_force_ev_per_angstrom": 0.019, "relaxed_positions_of_atoms_that_moved_over_0.15_angstrom": {"O1": [4.33, 4.61, 0.82], "O2": [3.99, 3.37, 4.0], "O3": [6.45, 5.72, 9.73], "O5": [0.32, 1.35, 9.6], "O7": [5.28, 7.9, 9.85], "O9": [2.88, 1.22, 9.93], "O11": [5.17, 6.23, 3.42], "O14": [1.5, 7.16, 6.73], "O15": [6.62, 1.46, 4.56], "O18": [1.62, 2.59, 5.31], "O19": [9.76, 8.49, 7.82], "O21": [1.15, 2.82, 2.77], "O24": [5.05, 10.6, 5.46], "O25": [3.4, 8.32, 4.52], "O27": [1.69, 11.31, 1.51], "O29": [8.53, 8.3, 2.59], "O30": [2.68, 5.27, 2.99], "O34": [4.21, 5.83, 8.48], "O36": [4.94, 2.61, 6.9], "O38": [9.51, 6.91, 9.78], "O41": [6.95, 1.08, 0.62], "O42": [3.0, 9.59, 10.66], "O43": [2.66, 1.48, 7.43], "O45": [5.8, 2.73, 9.64], "O46": [7.59, 5.29, 7.68], "O47": [1.65, 0.15, 4.34], "O48": [8.96, 10.73, 9.02], "O49": [8.27, 10.02, 5.22], "O52": [5.1, 10.36, 0.21], "O53": [2.53, 9.94, 6.79], "O54": [0.49, 3.79, 9.68], "O55": [10.23, 5.34, 7.78], "O57": [6.68, 10.44, 2.75], "O58": [10.86, 6.88, 3.53], "O59": [3.23, 3.58, 9.51], "O60": [7.79, 5.83, 3.61], "O61": [1.02, 4.98, 5.05], "O62": [1.56, 8.45, 2.35], "O63": [10.69, 10.93, 6.82], "O64": [6.11, 3.72, 2.33], "O65": [9.19, 6.82, 5.92], "O66": [0.9, 9.36, 8.89], "O67": [3.23, 6.99, 0.92], "O70": [7.98, 9.02, 10.68], "Ti74": [4.56, 4.71, 2.63], "Ti75": [3.39, 5.17, 10.27], "Ti77": [10.87, 7.0, 5.27], "Ti81": [7.8, 5.42, 5.6], "Ti85": [2.06, 3.74, 3.96], "Ti87": [1.5, 0.93, 6.11], "Ti89": [1.73, 6.48, 1.87], "Ti91": [4.14, 8.53, 0.47], "Ti92": [0.96, 8.9, 7.11], "Ti94": [2.55, 9.5, 3.5], "Ti95": [5.91, 2.53, 0.7], "Ti97": [1.39, 10.63, 10.42], "Ti98": [6.59, 10.21, 4.48], "Ti99": [10.85, 4.1, 6.64], "Ti102": [1.73, 2.51, 8.82], "Ti103": [5.36, 2.66, 5.19], "Ti104": [4.31, 1.86, 8.52], "Ti106": [9.96, 10.44, 5.0]}}]}